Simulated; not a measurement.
{"material": "amorphous SiO₂/largely crystalline HfO₂ with an oxide layer of 75% Sr and 25% Ho", "family": "dipole layers between amorphous silica and largely crystalline hafnia", "design": {"dopant": "Sr", "codopant": "Ho", "share": 25}, "added_cations_1e14_per_cm2": {"Ho": 1.81, "Sr": 5.44}, "method": "Learned potentials made this structure. NEP89 quenched the two films, and PET-MAD relaxed them, and then, with every mass set to 25 u, melted the middle of the stack at 5000 K, held it at 3200 K for 4.5 ps, cooled it to 1400 K in 9 ps and then to 100 K, and relaxed it. r²SCAN in our DFT code at 500 eV (PAW, Γ point, dipole correction) then relaxed it for up to 12 steps, towards 0.12 eV/Å. Atoms tagged 0 stayed where the potentials put them, and those tagged 2 moved as one body. The undoped stacks' and crystalline oxides' values were calculated beforehand in our DFT code, with the same PAW files. A threshold shift is the vacuum step of a blank, which is the same stack with a layer of HfO₂, less this stack's. The learned potential is poor for open 4f shells, so it melted Y in place of Ho, and only the DFT relaxation tells the two apart. There Ho is trivalent, with its 4f electrons held in the core, so their levels are left out of the gap.", "check_against_measurements": "This method missed its check: for six elements, differences between mean shifts were 0.32 V off, where 0.25 was allowed and predicting no change gives 0.44. That supports a large change's direction, and not its size. The other quantities are unchecked. No measured shift was compared for Ho. Measured with Sr alone, in other stacks: the most negative of five caps of unknown dose (Kirsch et al., Applied Physics Letters, 2008), whose shifts were 0.25 to 0.6 V in size (Sivasubramani et al., VLSI Symposium 2007).", "limits": "There is no silicon channel, gate metal or fixed charge, and the layer was put at the interface by hand. The potentials have no explicit long-range electrostatics. PET-MAD's energies favour large dipoles more than r²SCAN's do, so it probably exaggerates differences between layers. The slab's free faces can set its gap. The melt's height is fixed by an assumed volume for each oxide, which the added thickness mostly repeats.", "note": "This is one small glass. Its step scatters from glass to glass by 0.6 to 1.2 V, depending on the layer, so only the mean of many is a prediction. A state's shares are as our DFT code divides it among the atoms, and another division would give other shares.", "caution": "Some of these results are doubtful; see the notes after them.", "zero_of_the_shifts": "The blank only adds HfO₂ to HfO₂, which should shift nothing, yet its vacuum step lies 0.26 ± 0.05 V from that of the stack with no layer, for an unknown cause. So the zero of these shifts is unsure by about that much, and those from the blank were mostly more negative than the measured ones.", "threshold_shift_of_all_cells_V": {"mean": -0.954, "standard_error": 0.081, "cells": 128, "mean_from_the_stack_with_no_layer": -0.689}, "r2SCAN": {"vacuum_step_hafnia_less_silica_eV": -0.503, "slab_gap_eV": 4.158, "highest_filled_state_shares": {"O": 0.95, "Si": 0.01, "Hf": 0.02, "Sr": 0.02, "Ho": 0.0}, "lowest_empty_state_shares": {"O": 0.52, "Si": 0.02, "Hf": 0.4, "Sr": 0.06, "Ho": 0.01}, "threshold_shift_V": -0.848, "largest_force_left_eV_per_angstrom": 0.468, "dopants": {"Ho": {"effective_coordination_number": 4.49, "oxygen_bond_angstrom": 2.188, "share_of_its_oxygens_on_Si": 0.67, "share_of_its_oxygens_on_Hf": 0.33}, "Sr": {"effective_coordination_number": 4.62, "oxygen_bond_angstrom": 2.5, "share_of_its_oxygens_on_Si": 0.48, "share_of_its_oxygens_on_Hf": 0.61}}, "Si_O_Si_bridges": 42, "oxygens_on_one_Si": 12, "O_O_bonds": 0}, "structure_from_the_learned_potentials": {"cell_angstrom": [10.5, 10.5, 29.0], "elements": "O O O O Si O O Si O Si O Si O O O O O Si Si O O Si Si Si O Si O O O Si O O O Si Si O O O Si O Si O O Si O Si O O Si O O O O O Si O O O O O O Si O Si Si O O O Si O O Si O O Hf O O O O O Hf O Hf Hf O O O Hf Hf O Hf Hf O O Hf Hf O O O O O O O O O Hf O O Hf Hf O O O O O O O Hf O O O Hf Hf Hf O Hf Hf O O O Hf O O O Hf O O O Hf O Hf O Hf O Sr O Sr O Sr O O O Sr O O Ho O Sr Ho O Sr", "tags": "11101010110011101010101001111111010100000111000000000001100111001111000111221212221211212222211111112212122121221211212111211122221221122111212211111111111111111", "positions_angstrom": [[9.871, 6.016, 11.601], [9.679, 9.137, 11.732], [10.189, 3.48, 12.15], [5.884, 2.443, 5.486], [2.626, 1.246, 11.463], [0.564, 1.267, 5.401], [7.413, 10.259, 11.359], [8.22, 1.629, 8.286], [8.925, 5.937, 9.198], [4.272, 5.277, 10.334], [4.979, 0.571, 7.251], [3.121, 4.092, 7.668], [7.359, 7.813, 12.248], [0.851, 9.466, 9.828], [1.632, 8.315, 12.308], [8.508, 2.124, 5.246], [1.34, 0.335, 11.966], [9.2, 8.319, 5.863], [1.556, 8.289, 8.988], [8.0, 7.351, 5.257], [5.705, 0.939, 9.84], [5.835, 0.018, 8.504], [8.144, 8.793, 11.294], [1.862, 1.843, 8.763], [3.276, 1.653, 5.617], [4.477, 7.815, 9.004], [7.975, 8.239, 9.738], [3.322, 4.917, 9.052], [8.836, 5.013, 13.747], [10.328, 5.869, 10.05], [8.193, 1.908, 9.885], [3.476, 5.366, 11.739], [7.012, 6.582, 7.534], [10.182, 4.994, 12.917], [3.934, 6.487, 6.155], [3.08, 8.392, 9.532], [9.583, 1.3, 7.482], [5.411, 6.386, 5.461], [4.66, 1.943, 6.435], [0.157, 7.94, 5.214], [6.974, 6.236, 5.933], [3.101, 1.243, 15.944], [2.98, 1.322, 9.849], [0.706, 3.194, 10.934], [1.915, 0.639, 7.671], [9.534, 1.0, 5.879], [1.792, 3.168, 7.8], [2.84, 7.321, 5.296], [8.152, 7.243, 8.494], [7.395, 0.229, 8.098], [2.162, 9.77, 5.41], [4.149, 7.168, 7.597], [7.429, 4.682, 5.614], [3.195, 5.057, 6.38], [1.643, 8.293, 5.793], [6.614, 2.124, 12.079], [5.046, 6.707, 10.028], [9.048, 9.944, 5.612], [7.467, 2.858, 7.528], [0.872, 6.94, 9.524], [0.641, 4.49, 9.972], [6.997, 1.246, 10.825], [4.41, 3.12, 7.525], [1.981, 0.748, 6.026], [3.807, 10.34, 16.294], [0.58, 2.021, 9.797], [5.542, 8.985, 8.806], [2.139, 2.827, 11.696], [7.337, 3.072, 5.92], [9.196, 7.953, 7.466], [1.437, 8.235, 7.39], [0.756, 9.352, 11.462], [8.54, 0.561, 18.38], [0.459, 8.453, 20.128], [2.17, 0.521, 23.358], [0.417, 6.919, 23.783], [5.89, 0.87, 19.174], [2.173, 9.767, 21.774], [5.936, 4.462, 13.665], [5.67, 9.775, 21.771], [9.169, 0.522, 23.356], [5.67, 7.248, 21.972], [9.171, 4.593, 19.65], [5.67, 0.524, 23.355], [5.914, 3.785, 18.014], [3.792, 10.024, 17.975], [5.67, 1.998, 21.965], [7.259, 10.395, 16.43], [7.421, 8.361, 22.254], [7.42, 4.479, 23.728], [5.669, 5.774, 23.359], [0.421, 3.107, 22.256], [3.921, 4.478, 23.731], [0.302, 3.203, 20.137], [7.147, 2.214, 18.45], [9.26, 9.667, 19.603], [1.817, 3.054, 18.083], [0.33, 5.744, 20.05], [2.076, 5.817, 18.197], [3.013, 9.147, 15.527], [0.42, 4.477, 23.728], [9.17, 7.243, 21.962], [9.201, 8.296, 18.156], [7.423, 6.921, 23.781], [4.834, 7.419, 13.685], [7.421, 3.111, 22.254], [2.17, 7.24, 21.968], [1.646, 8.448, 17.909], [3.919, 8.359, 22.258], [0.149, 1.958, 18.048], [7.42, 9.729, 23.729], [0.418, 9.727, 23.725], [7.169, 1.915, 16.465], [2.17, 1.99, 21.967], [3.904, 3.918, 19.992], [3.872, 8.651, 20.13], [3.918, 6.92, 23.786], [5.733, 4.872, 19.67], [9.171, 1.993, 21.967], [7.911, 9.764, 14.83], [9.349, 5.79, 17.833], [7.469, 7.034, 18.027], [3.919, 3.11, 22.256], [5.618, 6.018, 14.77], [5.428, 4.192, 10.584], [2.17, 9.575, 19.389], [2.169, 5.77, 23.36], [5.669, 4.526, 21.773], [3.919, 1.67, 23.782], [3.921, 9.728, 23.732], [1.959, 4.393, 19.603], [7.419, 1.672, 23.78], [9.167, 9.771, 21.771], [6.981, 6.225, 16.262], [5.614, 9.491, 19.448], [9.171, 4.52, 21.77], [0.42, 1.668, 23.786], [7.606, 5.884, 19.737], [0.378, 6.992, 18.51], [6.502, 8.861, 17.687], [9.17, 5.773, 23.354], [5.465, 6.589, 18.711], [0.421, 8.356, 22.254], [2.172, 4.519, 21.775], [3.678, 7.345, 17.208], [3.891, 1.054, 12.402], [5.899, 9.612, 13.391], [0.606, 0.367, 19.235], [1.23, 0.208, 14.718], [5.356, 10.358, 15.765], [3.9, 5.532, 15.512], [7.435, 8.761, 20.121], [8.413, 4.038, 15.831], [9.029, 3.202, 18.138], [10.494, 1.52, 16.219], [4.765, 3.174, 12.369], [1.061, 5.372, 13.61], [7.35, 5.437, 11.722], [2.726, 6.728, 13.27], [7.396, 3.367, 20.168], [3.782, 3.362, 16.776]]}, "structure_after_r2SCAN": {"cell_angstrom": [10.5, 10.5, 29.0], "elements": "O O O O Si O O Si O Si O Si O O O O O Si Si O O Si Si Si O Si O O O Si O O O Si Si O O O Si O Si O O Si O Si O O Si O O O O O Si O O O O O O Si O Si Si O O O Si O O Si O O Hf O O O O O Hf O Hf Hf O O O Hf Hf O Hf Hf O O Hf Hf O O O O O O O O O Hf O O Hf Hf O O O O O O O Hf O O O Hf Hf Hf O Hf Hf O O O Hf O O O Hf O O O Hf O Hf O Hf O Sr O Sr O Sr O O O Sr O O Ho O Sr Ho O Sr", "tags": "11101010110011101010101001111111010100000111000000000001100111001111000111221212221211212222211111112212122121221211212111211122221221122111212211111111111111111", "positions_angstrom": [[9.726, 5.935, 11.596], [9.485, 9.381, 11.767], [10.006, 3.331, 12.058], [5.884, 2.443, 5.486], [2.532, 1.236, 11.468], [0.564, 1.267, 5.401], [7.196, 10.337, 11.305], [8.22, 1.629, 8.286], [8.885, 5.925, 9.17], [4.088, 5.326, 10.369], [4.979, 0.571, 7.251], [3.121, 4.092, 7.668], [7.195, 7.969, 12.259], [0.608, 9.458, 9.718], [1.326, 8.216, 12.03], [8.508, 2.124, 5.246], [1.251, 0.314, 11.88], [9.2, 8.319, 5.863], [1.44, 8.288, 8.984], [8.0, 7.351, 5.257], [5.666, 1.06, 9.752], [5.835, 0.018, 8.504], [7.986, 8.915, 11.281], [1.862, 1.843, 8.763], [3.276, 1.653, 5.617], [4.365, 7.858, 9.011], [7.942, 8.233, 9.756], [3.257, 4.944, 9.029], [8.481, 4.844, 13.568], [10.257, 5.843, 10.056], [8.179, 1.925, 9.883], [3.183, 5.34, 11.696], [7.012, 6.582, 7.534], [9.892, 4.808, 12.862], [3.934, 6.487, 6.155], [2.968, 8.476, 9.502], [9.583, 1.3, 7.482], [5.411, 6.386, 5.461], [4.66, 1.943, 6.435], [0.157, 7.94, 5.214], [6.974, 6.236, 5.933], [1.727, 1.346, 15.567], [2.952, 1.347, 9.866], [0.611, 3.14, 10.901], [1.915, 0.639, 7.671], [9.534, 1.0, 5.879], [1.792, 3.168, 7.8], [2.84, 7.321, 5.296], [8.152, 7.243, 8.494], [7.395, 0.229, 8.098], [2.162, 9.77, 5.41], [4.149, 7.168, 7.597], [7.429, 4.682, 5.614], [3.195, 5.057, 6.38], [1.643, 8.293, 5.793], [6.531, 2.269, 12.026], [4.862, 6.768, 10.097], [9.048, 9.944, 5.612], [7.467, 2.858, 7.528], [0.813, 6.904, 9.513], [0.56, 4.461, 9.981], [6.91, 1.357, 10.787], [4.41, 3.12, 7.525], [1.981, 0.748, 6.026], [2.511, 10.48, 15.919], [0.539, 1.991, 9.746], [5.471, 9.014, 8.876], [2.026, 2.806, 11.706], [7.337, 3.072, 5.92], [9.196, 7.953, 7.466], [1.437, 8.235, 7.39], [0.56, 9.417, 11.357], [7.097, 0.897, 18.136], [-0.981, 8.765, 19.872], [0.664, 0.826, 23.106], [-1.088, 7.224, 23.53], [4.465, 1.164, 18.919], [0.668, 10.073, 21.521], [5.514, 4.464, 13.805], [4.165, 10.08, 21.518], [7.664, 0.827, 23.104], [4.165, 7.553, 21.719], [7.687, 4.897, 19.4], [4.164, 0.83, 23.102], [4.282, 4.042, 17.733], [2.433, 10.24, 17.641], [4.164, 2.303, 21.712], [5.894, 10.612, 16.279], [5.916, 8.667, 22.002], [5.915, 4.784, 23.475], [4.164, 6.079, 23.106], [-1.084, 3.412, 22.004], [2.416, 4.784, 23.478], [-1.211, 3.472, 19.847], [5.6, 2.576, 18.133], [7.811, 9.999, 19.37], [0.367, 3.304, 17.848], [-1.095, 6.017, 19.85], [0.624, 6.08, 17.935], [1.708, 9.245, 15.231], [-1.085, 4.782, 23.475], [7.665, 7.548, 21.709], [7.794, 8.66, 17.926], [5.918, 7.227, 23.528], [4.324, 7.388, 13.441], [5.916, 3.416, 22.001], [0.665, 7.545, 21.715], [0.197, 8.754, 17.601], [2.414, 8.665, 22.005], [-1.347, 2.278, 17.896], [5.915, 10.034, 23.476], [-1.087, 10.032, 23.472], [5.659, 2.113, 16.175], [0.665, 2.295, 21.714], [2.404, 4.2, 19.802], [2.366, 8.951, 19.872], [2.413, 7.225, 23.534], [4.225, 5.138, 19.415], [7.666, 2.298, 21.714], [6.95, 10.148, 14.81], [7.903, 6.147, 17.769], [6.08, 7.398, 17.992], [2.414, 3.416, 22.003], [4.783, 6.047, 14.742], [5.275, 4.288, 10.659], [0.732, 9.875, 19.071], [0.664, 6.076, 23.107], [4.164, 4.831, 21.52], [2.414, 1.975, 23.53], [2.416, 10.034, 23.479], [0.495, 4.662, 19.349], [5.914, 1.977, 23.527], [7.662, 10.076, 21.518], [5.862, 6.7, 16.17], [4.119, 9.801, 19.2], [7.666, 4.825, 21.517], [-1.085, 1.974, 23.533], [6.098, 6.141, 19.604], [-1.044, 7.288, 18.322], [5.066, 9.157, 17.508], [7.664, 6.078, 23.101], [4.008, 6.876, 18.493], [-1.084, 8.662, 22.001], [0.667, 4.824, 21.522], [2.279, 7.551, 16.932], [3.841, 1.05, 12.34], [5.318, 9.58, 13.114], [-0.859, 0.651, 18.98], [-0.358, 0.129, 14.763], [4.077, 10.442, 15.416], [2.926, 5.783, 15.229], [5.97, 9.025, 19.856], [7.439, 3.52, 15.224], [7.519, 3.527, 17.817], [9.11, 1.921, 16.004], [4.616, 3.169, 12.362], [0.713, 5.156, 13.662], [7.071, 5.67, 11.754], [2.212, 6.664, 13.115], [5.887, 3.644, 19.882], [2.092, 3.614, 16.22]]}, "notes_on_the_results": {"known_limit": "Where our DFT code holds a lanthanide's 4f shell in the core, it uses pslibrary's PAW files with an added f projector. That projector was set by agreement with VASP, so a repeat in VASP isn't wholly independent. "}, "run_times": ["melt and quench of 2 cells with the learned potential PET-MAD, 64 runs (161 atoms): 2,515 to 6,656 s each on 4 vCPUs (AMD EPYC, Intel Xeon).", "r²SCAN relaxation in our DFT code, 128 runs (161 atoms): 128 to 1,848 s each on 16 vCPUs (AMD EPYC, Intel Xeon).", "HSE06 single point in our DFT code, 4 runs (161 atoms): 502 to 836 s each on 16 vCPUs (AMD EPYC, Intel Xeon)."]}